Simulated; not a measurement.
{"film": "amorphous LaAlO₃", "guest": "Y", "charge": "+3", "method": "Plane-wave PAW DFT in our DFT code, at Γ, in fixed periodic cells with one added atom of the guest. Many starts were proposed by a learned potential, and r²SCAN found every structure here, with a cutoff of 330 eV, coarse grids and a held total spin. Energies are single points at those structures, with a free spin and the program's search for lower electronic states, in r²SCAN, r²SCAN+rVV10 and PBEsol at 570 eV, and in HSE06 and DD-PBE0 at 510 eV. (The cutoffs are smooth, and the program's warnings quote their upper ends, 10% higher.) Another method may prefer another site, spin or path than r²SCAN's. DD-PBE0 is PBE0 with 1/ε∞ of exact exchange, here 0.29. A full shell with a wide gap was tested for a magnetic state only in r²SCAN. There is no spin–orbit coupling, and no thermal or zero-point term. A cell's highest filled and lowest empty Kohn–Sham levels are given where they lie at the guest, shifted for its images, which can put them outside the gap.", "cells": "The film is modelled by 6 periodic cells, with no surface, which were chosen from 8 for a low energy and a wide gap. First the learned potential PET-MAD-S 1.6 quenched them from the melt at a median rate of about 60 K/ps, with springs to keep hot anions from pairing. r²SCAN, in an earlier build of our DFT code, then aged each by keeping whichever of over 100 local disturbances lowered it, and r²SCAN+rVV10 relaxed it to zero stress. This record uses 2 of them.", "check_against_measurements": "This film and charge haven't been checked. In the method's main check, which it missed, singly charged ions' barriers in SiO₂ and As₂Se₃ were about a quarter too low. Six looser comparisons were from 56% too low to 31% too high, and four disputed or doubtful measurements were missed by factors of 2 to 9.", "known_errors": "Cells' barriers scatter by a median 21% of their mean. A missed chain leaves a barrier too high, and a missed site too low. Searched twice as hard from another seed, 11 barriers under 2.8 eV moved by a mean of 7% (37% at worst). Higher ones are usually too high: 11 moved by a mean of 12% (39% at worst), mostly downwards. The RPA, at r²SCAN's structures, differed from 113 full shells' barriers by a mean of 4%, and VASP's r²SCAN from 14 barriers by 1%. In cells four times as large, 9 barriers at charge +1 moved by a mean of 1.4%, and 3 other saddles weren't found again. Real films have rarer and deeper traps, and other defects, than a few small cells do.", "film_alone": {"atoms_in_a_cell": {"Al": 21, "La": 21, "O": 63}, "density_g_per_cm3": 4.99, "r²SCAN_permittivity_at_Γ_as_a_median_of_three_cells": {"static": 16.14, "optical": 3.48}, "gap_at_Γ_eV": {"r²SCAN": 4.15, "r²SCAN+rVV10": 4.06, "PBEsol": 3.61, "HSE06": 5.2, "DD-PBE0": 6.3}}, "definitions": "A cell's barrier is the highest top on the lowest chain of hops found that takes the guest from its lowest site to a site at least 10 Å away, and counts from the lowest site. The search, in r²SCAN, pulled the guest from the low sites in many directions, ran elastic bands between some of them, converged the saddles that mattered, and relaxed to both sides of each. The other methods were run only at the first site and r²SCAN's one or two highest tops, so they can miss their own highest. It's that atom's own barrier, with no field and no other defect. The charge is the whole cell's, and the barrier has no correction for its images. The film's strain energy is that of its atoms as they stand, with the guest taken away, over the untouched film. Its lasting change compares the last site with the first, each emptied and relaxed. Two of the film's atoms count as bonded up to 0.33 Å over their covalent radii's sum, unless both are Si, Ge, B or P and they share two or more N, O or C neighbours. A bond is listed as broken or made only if their distance also changes by over 0.5 Å, and a metal's contacts with metals, Si or Ge aren't listed.", "this_charge's_mean_energy_over_the_stablest_at_mid-gap_eV": {"r²SCAN": 0.0, "HSE06": 0.0}, "mean_barrier_eV": {"r²SCAN": 3.79, "r²SCAN+rVV10": 3.8, "PBEsol": 3.4, "HSE06": 3.74, "DD-PBE0": 3.78}, "methods_spread_percent_of_r²SCAN's": 11, "methods_agree_on_the_cells'_order": true, "rates": {"about": "log₁₀ of the rate a second of such a move, from each method's mean barrier, with an assumed prefactor of 10¹³ a second, no field, and the film and the charge unchanged. An error of 0.2 eV is 1.5 powers of ten at 400 °C.", "100 °C": {"r²SCAN": -38.2, "r²SCAN+rVV10": -38.3, "PBEsol": -32.9, "HSE06": -37.5, "DD-PBE0": -38.1, "r²SCAN's_slowest_and_fastest_cells": [-41.3, -35.2]}, "400 °C": {"r²SCAN": -15.4, "r²SCAN+rVV10": -15.5, "PBEsol": -12.5, "HSE06": -15.0, "DD-PBE0": -15.3, "r²SCAN's_slowest_and_fastest_cells": [-17.1, -13.7]}}, "by_cell": {"cell 1": {"search": "5 paths that a learned potential proposed, 131 pulls and 9 bands met 95 sites and 22 converged saddles, in 9,146 force calls, of which the last 4,989 gained little or nothing.", "barrier_eV": {"r²SCAN": 3.57, "r²SCAN+rVV10": 3.6, "PBEsol": 3.03, "HSE06": 3.39, "DD-PBE0": 3.44}, "r²SCAN": {"lowest_site": {"film's_bonds_changed": {"broken": {"Al–O": 2, "La–O": 8}, "made": {"La–O": 10}}, "neighbours_Å": "O 2.23, O 2.25, O 2.27, O 2.33, O 2.39, O 2.45, O 2.74", "guest's_Bader_charge_e": 2.23, "cell's_moment_μB": 0, "film's_strain_energy_eV": 6.63, "atoms_within_3.6_Å_of_the_guest_xyz": "O -1.04 -0.60 -1.88; O 0.63 1.24 1.78; O 2.21 -0.37 -0.40; O -1.99 1.21 -0.02; O 0.47 2.01 -1.20; O -1.56 -1.07 1.56; O 1.16 -1.67 1.83; Al -2.33 0.59 -1.64; Al 2.59 -0.85 1.24; La -0.34 3.29 0.98; La -0.22 -0.07 3.46"}, "highest_top": {"distance_from_the_lowest_site_Å": 2.9, "film's_bonds_changed_since_then": {"broken": {"La–O": 17}, "made": {"Al–O": 2, "La–O": 13}}, "neighbours_Å": "O 2.09, O 2.18, O 2.26, O 2.28, O 2.33, La 3.25", "guest's_Bader_charge_e": 2.12, "cell's_moment_μB": 0, "film's_strain_energy_eV": 8.51, "atoms_within_3.6_Å_of_the_guest_xyz": "O 1.84 -0.36 -0.93; O -0.54 -2.11 0.08; O -2.26 -0.05 0.12; O -0.29 1.80 -1.37; O 1.15 -0.08 2.02; La 1.85 -2.55 0.24; Al -0.81 3.09 -0.27; La 2.31 2.12 0.84; Al -2.79 1.23 1.18; La -0.80 -1.40 2.90; O 0.21 3.12 1.12; La -2.57 0.93 -2.14; O -1.87 1.43 2.62; O -2.51 2.51 -0.01"}, "hops": [{"top_eV": 3.57, "neighbours_at_the_top_Å": "O 2.09, O 2.18, O 2.26, O 2.28, O 2.33, La 3.25", "next_site_eV": 0.61, "neighbours_there_Å": "O 2.14, O 2.21, O 2.30, O 2.32, O 2.34, O 2.36", "guest_moves_Å": 4.5, "film's_largest_move_Å": 2.7, "lesser_sites_passed": 2}, {"top_eV": 2.12, "neighbours_at_the_top_Å": "O 2.18, O 2.20, O 2.23, O 2.38, O 2.45, O 2.65, O 2.77, O 2.84", "next_site_eV": 1.46, "neighbours_there_Å": "O 2.13, O 2.20, O 2.21, O 2.25, O 2.35, O 2.35", "guest_moves_Å": 0.3, "film's_largest_move_Å": 2.9}, {"top_eV": 2.76, "neighbours_at_the_top_Å": "O 2.12, O 2.17, O 2.26, O 2.27, O 2.38, O 2.54", "next_site_eV": 0.06, "neighbours_there_Å": "O 2.16, O 2.18, O 2.18, O 2.24, O 2.37", "guest_moves_Å": 4.1, "film's_largest_move_Å": 2.8, "lesser_sites_passed": 3}, {"top_eV": 1.61, "neighbours_at_the_top_Å": "O 2.09, O 2.17, O 2.19, O 2.45, O 2.53, O 2.90", "next_site_eV": 0.99, "neighbours_there_Å": "O 2.17, O 2.19, O 2.22, O 2.31, O 2.32, O 2.66", "guest_moves_Å": 2.8, "film's_largest_move_Å": 1.4, "lesser_sites_passed": 1}, {"top_eV": 2.17, "neighbours_at_the_top_Å": "O 2.16, O 2.19, O 2.21, O 2.38, O 2.50, O 2.60, O 2.65", "next_site_eV": 0.99, "neighbours_there_Å": "O 2.19, O 2.23, O 2.30, O 2.34, O 2.39, O 2.54, O 2.56", "guest_moves_Å": 0.6, "film's_largest_move_Å": 2.8, "lesser_sites_passed": 2}, {"top_eV": 1.89, "neighbours_at_the_top_Å": "O 2.13, O 2.25, O 2.28, O 2.29, O 2.32, O 2.86, O 2.88, O 2.92", "next_site_eV": 1.74, "neighbours_there_Å": "O 2.15, O 2.20, O 2.27, O 2.28, O 2.30, O 2.31", "guest_moves_Å": 1.0, "film's_largest_move_Å": 1.2}], "film's_bonds_changed_at_the_end": {"broken": {"La–O": 14}, "made": {"Al–O": 2, "La–O": 11}}, "lasting_change_in_the_film_eV": -1.09}}, "cell 2": {"search": "10 paths that a learned potential proposed, 382 pulls and 11 bands met 212 sites and 44 converged saddles, in 22,802 force calls, of which the last 4,745 gained little or nothing. It had gone on from a lower site that was found after it first ended.", "barrier_eV": {"r²SCAN": 4.02, "r²SCAN+rVV10": 3.99, "PBEsol": 3.76, "HSE06": 4.09, "DD-PBE0": 4.13}, "r²SCAN": {"lowest_site": {"film's_bonds_changed": {"broken": {"La–O": 15}, "made": {"La–O": 10}}, "neighbours_Å": "O 2.17, O 2.20, O 2.21, O 2.31, O 2.32, O 2.51", "guest's_Bader_charge_e": 2.19, "cell's_moment_μB": 0, "film's_strain_energy_eV": 6.28, "atoms_within_3.6_Å_of_the_guest_xyz": "O -0.94 -1.96 0.02; O 2.06 0.67 -0.39; O -0.25 0.70 -2.07; O -2.20 0.71 0.13; O -0.19 1.70 1.56; O 1.58 -1.26 1.49; Al -1.85 1.21 1.77; Al 2.89 -0.57 0.50; Al -0.16 -0.42 -3.41; O 0.35 -2.01 -2.86; O -2.35 -0.27 2.62; La -3.18 -1.50 0.36"}, "highest_top": {"distance_from_the_lowest_site_Å": 4.0, "film's_bonds_changed_since_then": {"broken": {"La–O": 6}, "made": {"La–O": 8}}, "neighbours_Å": "O 2.11, O 2.13, O 2.17, O 2.18, O 2.39", "guest's_Bader_charge_e": 2.11, "cell's_moment_μB": 0, "film's_strain_energy_eV": 6.71, "atoms_within_3.6_Å_of_the_guest_xyz": "O 1.92 0.32 0.83; O -1.55 -0.80 1.23; O -0.94 1.85 -0.66; O 1.37 -0.51 -1.62; O -0.69 -2.11 -0.88; Al 2.70 -0.62 -0.41; Al 0.45 -1.85 -2.23; Al -1.66 -2.45 0.61; La 0.85 2.63 1.32; La -3.13 0.43 -0.44; O 0.34 1.12 3.03; Al -0.24 2.89 -1.93"}, "hops": [{"top_eV": 1.12, "neighbours_at_the_top_Å": "O 2.10, O 2.23, O 2.27, O 2.33, O 2.34, O 2.39", "next_site_eV": 0.43, "neighbours_there_Å": "O 2.12, O 2.18, O 2.25, O 2.30, O 2.34, O 2.41", "guest_moves_Å": 0.2, "film's_largest_move_Å": 3.0, "lesser_sites_passed": 1}, {"top_eV": 4.02, "neighbours_at_the_top_Å": "O 2.11, O 2.13, O 2.17, O 2.18, O 2.39", "next_site_eV": 2.72, "neighbours_there_Å": "O 2.12, O 2.16, O 2.20, O 2.27, O 2.39, O 2.57", "guest_moves_Å": 5.6, "film's_largest_move_Å": 1.5, "lesser_sites_passed": 2}, {"top_eV": 3.34, "neighbours_at_the_top_Å": "O 2.09, O 2.10, O 2.16, O 2.39, O 2.82, O 2.82", "next_site_eV": 2.79, "neighbours_there_Å": "O 2.13, O 2.14, O 2.22, O 2.25, O 2.44, O 2.47", "guest_moves_Å": 2.2, "film's_largest_move_Å": 0.9, "lesser_sites_passed": 1}, {"top_eV": 3.47, "neighbours_at_the_top_Å": "O 2.11, O 2.18, O 2.20, O 2.27, O 2.40, O 2.55", "next_site_eV": 3.11, "neighbours_there_Å": "O 2.11, O 2.29, O 2.30, O 2.35, O 2.37, O 2.51, O 2.56", "guest_moves_Å": 1.9, "film's_largest_move_Å": 2.3, "lesser_sites_passed": 1}, {"top_eV": 3.88, "neighbours_at_the_top_Å": "O 2.12, O 2.19, O 2.25, O 2.26, O 2.33, O 2.60, La 3.17", "next_site_eV": 2.84, "neighbours_there_Å": "O 2.20, O 2.23, O 2.25, O 2.32, O 2.43, O 2.56, O 2.62", "guest_moves_Å": 2.2, "film's_largest_move_Å": 2.3}, {"top_eV": 3.56, "neighbours_at_the_top_Å": "O 2.09, O 2.19, O 2.21, O 2.23, O 2.51, La 3.15", "next_site_eV": 3.51, "neighbours_there_Å": "O 2.09, O 2.18, O 2.21, O 2.26, O 2.43, O 2.92, La 3.09", "guest_moves_Å": 1.5, "film's_largest_move_Å": 1.6, "lesser_sites_passed": 1}], "film's_bonds_changed_at_the_end": {"broken": {"La–O": 15}, "made": {"La–O": 17}}, "lasting_change_in_the_film_eV": -0.53}}}, "run_times": ["further relaxations at one charge, in r²SCAN at the searches' cutoff, in our DFT code, 2 runs (106 atoms): 4,697 to 4,929 s each on 8 vCPUs (Intel Xeon).", "a stretch of the search for hops, in r²SCAN at the searches' cutoff, in our DFT code, 6 runs (106 atoms): 1,194 to 8,947 s each on 16 vCPUs (AMD EPYC, AMD EPYC 9755, Intel Xeon).", "searches for saddles and their ends with a learned potential, and not DFT, 6 runs (106 atoms): 636 to 835 s each on one shared H100.", "saddles from proposed paths, in r²SCAN at the searches' cutoff, in our DFT code, 2 runs (106 atoms): 2,018 to 4,383 s each on 8 vCPUs (AMD EPYC, AMD EPYC 9755).", "single points in r²SCAN, with the search for lower states, in our DFT code, 9 runs (105 to 106 atoms): 106 to 577 s each on 8 vCPUs (AMD EPYC 9755).", "single points in r²SCAN, then r²SCAN+rVV10, then PBEsol, with the search for lower states, in our DFT code, 5 runs (106 atoms): 129 to 204 s each on 8 vCPUs (AMD EPYC 9755).", "single points in HSE06, then DD-PBE0, with the search for lower states, in our DFT code, 5 runs (106 atoms): 16 to 27 s each on one H100.", "relaxations of the film with the guest taken out, in r²SCAN at the searches' cutoff, in our DFT code, 3 runs (105 atoms): 347 to 665 s each on 4 vCPUs (AMD EPYC 9755).", "bands that could complete a lower chain, in r²SCAN at the searches' cutoff, in our DFT code (106 atoms): 38 s on one H100.", "a stretch of the search for hops, in r²SCAN at the searches' cutoff, in our DFT code, 3 runs (106 atoms): 346 to 543 s each on one H100.", "saddles from proposed paths, in r²SCAN at the searches' cutoff, in our DFT code (106 atoms): 58 s on one H100."]}